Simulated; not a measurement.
{"formula": "MgPdGa6", "space_group": "C2/m", "property": "orbital make-up of the electronic states", "method": {"name": "r²SCAN, with Löwdin's projections of the states", "program": "our DFT code", "known_error": "In our tests on 61 crystals, our DFT code and VASP agreed within 0.05 eV on a centre and 1 point on a share nine times in ten, but another choice of orbitals often changes a share by 10 to 60% of itself, and typically moves a centre by 0.1 eV, or by 0.3 for an early metal's d and 0.7 for a metal's p."}, "notes": ["Our DFT code projects the states on free atoms' orbitals, made orthogonal by Löwdin's method, and our own script averages over energy, so counts and shares are approximate.", "A shell's centre is the mean energy of the middle 80% of its filled states, over all its element's atoms, and its marks are the means around their 10% and 90% points. Its count includes its share of the bonds, so a formally empty shell has one too.", "Energies are from the Fermi level, and states are counted down to −12 eV, or −17 for Ga 4s and Ga 4p. A shell may have gaps between its marks, so its centre is a mean and needn't be a level. Weight in a distant band can pull a mark far out, and the centre too.", "Densities of states are of both spins, and are converged to about 5%, except beside narrow peaks and in dips. Those at the Fermi level are averaged over about 0.1 eV, so beside a steep edge they take in its tail.", "The rest of the states lies in shells that aren't named, such as most elements' outer s, or in no orbital, as between the atoms. Most metals' empty p shells aren't projected on, so their neighbours' counts and shares take in part of that weight."], "structure": {"cell": {"a": 6.283, "b": 8.687, "c": 5.57, "beta": 110.32}, "sites": [["Mg", "2a", 0, 0, 0], ["Pd", "2c", 0, 0, 0.5], ["Ga", "4i", 0.4314, 0, 0.7378], ["Ga", "8j", 0.1578, 0.2512, 0.747]], "relaxed_in": "r²SCAN", "starting_structure": "a calculated one from the Alexandria database"}, "values": {"filled_shells": {"Pd 4d": {"electrons_per_atom": 9.3, "centre_eV": -3.87, "lower_mark_eV": -5.4, "upper_mark_eV": -2.4}, "Ga 4s": {"electrons_per_atom": 1.2, "centre_eV": -6.05, "lower_mark_eV": -10.0, "upper_mark_eV": -1.5}, "Ga 4p": {"electrons_per_atom": 2.1, "centre_eV": -3.87, "lower_mark_eV": -8.7, "upper_mark_eV": -0.7}}, "states_at_the_fermi_level_per_eV_per_atom": 0.3, "mean_states_per_eV_per_atom_in_ranges_from_the_fermi_level": {"−1.5 to 0 eV": 0.35, "−0.3 to 0 eV": 0.3, "0 to 0.3 eV": 0.31, "0 to 1.5 eV": 0.32}, "shares_at_the_fermi_level_percent": {"Ga 4p": 68, "Ga 4s": 19, "Pd 4d": 5, "the rest": 8}, "states_at_the_fermi_level_per_eV_per_atom_of_its_element": {"Pd 4d": 0.13, "Ga 4s": 0.076, "Ga 4p": 0.27}}, "ground_state": {"method": "r²SCAN", "program": "our DFT code", "energy_above_hull_meV_per_atom": 100, "magnetic_order": "none"}, "notes_on_the_results": {"notes": ["Within 1.5 eV of the Fermi level the density of states, per eV and atom and averaged over about 0.1 eV, is highest (0.44) at the lower end of that range. Within 1.5 eV of the Fermi level it is lowest (0.30) at −0.15 eV."]}, "run_times": {"this_property": ["Our DFT code, r²SCAN single point with density of states (8 atoms, 7×7×7 k-mesh, 2,548-point k-mesh for the density of states): 29 s on 16 vCPUs (AMD EPYC)."]}}